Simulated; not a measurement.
{"formula": "Ca(BF4)F", "space_group": "C2/c", "property": "Bader charges", "method": {"name": "r²SCAN, with Bader's analysis of the density", "program": "our DFT code", "known_error": "In our tests on over 100 crystals, our DFT code's and VASP's mean charges of an element differed by 0.01 e in the median, and by about 0.3 e at most, in perchlorates, where our DFT code's match a calculation with all the electrons."}, "notes": ["A Bader charge is not an oxidation state: in a salt it's usually smaller, and in an alloy it also counts how the atoms share the space.", "Our own script averages the atoms' charges, and gives any maximum of the density on a bond between two like atoms of a non-metal or metalloid to those atoms.", "The remaining notes are on the crystal's structure and ground state.", "The gap of a halide in r²SCAN is typically 25 to 35% too narrow, by our tests."], "values": {"mean_charges_e": {"Ca": 1.72, "B": 2.53, "F": -0.85}, "mean_basin_volumes_Å3": {"Ca": 12.2, "B": 1.0, "F": 17.5}}, "structure": {"cell": {"a": 8.116, "b": 7.538, "c": 7.987, "beta": 118.88}, "sites": [["Ca", "4c", 0.25, 0.25, 0], ["B", "4e", 0, 0.1432, 0.25], ["F", "4e", 0, 0.6657, 0.25], ["F", "8f", 0.0906, 0.249, 0.1761], ["F", "8f", 0.1332, 0.0354, 0.3967]], "relaxed_in": "r²SCAN", "starting_structure": "a calculated one from the Alexandria database"}, "ground_state": {"method": "r²SCAN", "program": "our DFT code", "energy_above_hull_meV_per_atom": 74, "magnetic_order": "none"}, "notes_on_the_results": {"notes": ["The basins leave out 6% of the cell, where the density is under 0.001 electrons per bohr³."]}, "run_times": {"this_property": ["Our DFT code, r²SCAN single point with Bader charges (14 atoms, 180 k-points): 29 s on 4 vCPUs (AMD EPYC)."]}}